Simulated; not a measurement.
{"formula": "La2GaSn2", "space_group": "C2/m", "property": "orbital make-up of the electronic states", "method": {"name": "r²SCAN, with Löwdin's projections of the states", "program": "our DFT code", "known_error": "In our tests on 61 crystals, our DFT code and VASP agreed within 0.05 eV on a centre and 1 point on a share nine times in ten, but another choice of orbitals often changes a share by 10 to 60% of itself, and typically moves a centre by 0.1 eV, or by 0.3 for an early metal's d and 0.7 for a metal's p."}, "notes": ["Our DFT code projects the states on free atoms' orbitals, made orthogonal by Löwdin's method, and our own script averages over energy, so counts and shares are approximate.", "A shell's centre is the mean energy of the middle 80% of its filled states, over all its element's atoms, and its marks are the means around their 10% and 90% points. Its count includes its share of the bonds, so a formally empty shell has one too.", "Energies are from the Fermi level, and states are counted down to −12 eV, or −17 for La 5d, Ga 4s, Ga 4p, Sn 5s and Sn 5p. A shell may have gaps between its marks, so its centre is a mean and needn't be a level. Weight in a distant band can pull a mark far out, and the centre too.", "Densities of states are of both spins, and are converged to about 5%, except beside narrow peaks and in dips. Those at the Fermi level are averaged over about 0.1 eV, so beside a steep edge they take in its tail.", "The rest of the states lies in shells that aren't named, such as most elements' outer s, or in no orbital, as between the atoms. Most metals' empty p shells aren't projected on, so their neighbours' counts and shares take in part of that weight.", "The d shell of La is wide enough to take in part of the neighbours' states, so its weight in the filled states and at the Fermi level can be too high.", "The f shell of La is empty in the free atom, so its count is mixed in from other states, and its weight in the filled states and at the Fermi level depends much on the projection.", "These states are calculated without spin–orbit coupling, which would split Sn 5p."], "values": {"filled_shells": {"La 5d": {"electrons_per_atom": 2.1, "centre_eV": -1.93, "lower_mark_eV": -6.5, "upper_mark_eV": -0.4}, "La 4f": {"electrons_per_atom": 0.1, "centre_eV": -1.33, "lower_mark_eV": -4.4, "upper_mark_eV": -0.2}, "Ga 4s": {"electrons_per_atom": 1.1, "centre_eV": -6.57, "lower_mark_eV": -9.0, "upper_mark_eV": -3.0}, "Ga 4p": {"electrons_per_atom": 2.1, "centre_eV": -2.85, "lower_mark_eV": -7.6, "upper_mark_eV": -1.0}, "Sn 5s": {"electrons_per_atom": 1.3, "centre_eV": -7.39, "lower_mark_eV": -9.2, "upper_mark_eV": -4.4}, "Sn 5p": {"electrons_per_atom": 2.8, "centre_eV": -2.19, "lower_mark_eV": -5.3, "upper_mark_eV": -0.7}}, "states_at_the_fermi_level_per_eV_per_atom": 0.17, "mean_states_per_eV_per_atom_in_ranges_from_the_fermi_level": {"−1.5 to 0 eV": 0.57, "−0.3 to 0 eV": 0.33, "0 to 0.3 eV": 0.3, "0 to 1.5 eV": 0.71}, "shares_at_the_fermi_level_percent": {"La 5d": 56, "Sn 5p": 24, "La 4f": 8, "Ga 4p": 6, "Sn 5s": 1, "Ga 4s": 1, "the rest": 4}, "states_at_the_fermi_level_per_eV_per_atom_of_its_element": {"La 5d": 0.24, "La 4f": 0.033, "Ga 4s": 0.009, "Ga 4p": 0.052, "Sn 5s": 0.006, "Sn 5p": 0.1}}, "structure": {"cell": {"a": 12.052, "b": 4.524, "c": 11.744, "beta": 113.44}, "sites": [["La", "4i", 0.0885, 0, 0.4055], ["La", "4i", 0.302, 0, 0.8497], ["Ga", "4i", 0.471, 0, 0.2167], ["Sn", "4i", 0.0689, 0, 0.9252], ["Sn", "4i", 0.3446, 0, 0.3635]], "relaxed_in": "r²SCAN", "starting_structure": "a calculated one from the Alexandria database"}, "ground_state": {"method": "r²SCAN", "program": "our DFT code", "energy_above_hull_meV_per_atom": 28, "magnetic_order": "none"}, "notes_on_the_results": {"notes": ["Within 1.5 eV of the Fermi level the density of states, per eV and atom and averaged over about 0.1 eV, is highest (1.53) at the upper end of that range. Within 1.5 eV of the Fermi level it is lowest (0.17) at the Fermi level."]}, "run_times": {"this_property": ["Our DFT code, r²SCAN single point with density of states (10 atoms, 9×9×9 k-mesh, 16×16×16 k-mesh for the density of states): 2.7 min on 16 vCPUs (AMD EPYC)."]}}